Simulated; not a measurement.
{"formula": "C10H12Br2O4", "space_group": "P2_1/c", "property": "orbital make-up of the electronic states", "method": {"name": "r²SCAN+rVV10, with Löwdin's projections of the states", "program": "our DFT code", "known_error": "In our tests on 61 crystals, our DFT code and VASP agreed within 0.05 eV on a centre and 1 point on a share nine times in ten, but another choice of orbitals often changes a share by 10 to 60% of itself, and typically moves a centre by 0.1 eV, or by 0.3 for an early metal's d and 0.7 for a metal's p."}, "notes": ["Our DFT code projects the states on free atoms' orbitals, made orthogonal by Löwdin's method, and our own script averages over energy, so counts and shares are approximate.", "A shell's centre is the mean energy of the middle 80% of its filled states, over all its element's atoms, and its marks are the means around their 10% and 90% points. Its count includes its share of the bonds, so a formally empty shell has one too.", "What a shell has below the lowest energy that is counted, as in the 2s bands of N, O and F, is left out, so its count can be short.", "Energies are from the valence-band top, and states are counted down to −12 eV. A shell may have gaps between its marks, so its centre is a mean and needn't be a level. Weight in a distant band can pull a mark far out, and the centre too.", "The shares of the highest filled and the lowest empty state are means over any states that are degenerate with them. Those within 0.3 eV can differ, since a flatter band nearby can outweigh that state.", "The rest of the states lies in shells that aren't named, such as most elements' outer s, or in no orbital, as between the atoms.", "These states are calculated without spin–orbit coupling, which would split Br 4p.", "The remaining notes are on the crystal's structure and ground state.", "In a crystal of molecules, the gap in r²SCAN+rVV10 was typically 35 to 45% narrower than by G₀W₀ in our tests."], "values": {"filled_shells": {"C 2p": {"electrons_per_atom": 2.7, "centre_eV": -4.65, "lower_mark_eV": -8.6, "upper_mark_eV": -1.2}, "H 1s": {"electrons_per_atom": 0.7, "centre_eV": -5.05, "lower_mark_eV": -9.3, "upper_mark_eV": -1.7}, "O 2p": {"electrons_per_atom": 4.5, "centre_eV": -3.35, "lower_mark_eV": -7.4, "upper_mark_eV": -0.4}, "Br 4p": {"electrons_per_atom": 5.1, "centre_eV": -1.16, "lower_mark_eV": -4.0, "upper_mark_eV": -0.2}}, "shares_within_0.3_eV_of_the_valence_band_top_percent": {"C 2p": 35, "O 2p": 31, "Br 4p": 30, "H 1s": 3, "the rest": 1}, "shares_within_0.3_eV_of_the_conduction_band_bottom_percent": {"C 2p": 77, "O 2p": 19, "H 1s": 1, "the rest": 3}, "shares_of_the_highest_filled_state_percent": {"C 2p": 78, "O 2p": 19, "Br 4p": 1, "H 1s": 1, "the rest": 1}, "shares_of_the_lowest_empty_state_percent": {"C 2p": 78, "O 2p": 19, "H 1s": 1, "the rest": 2}}, "structure": {"cell": {"a": 13.666, "b": 5.403, "c": 7.938, "beta": 99.13}, "sites": [["C", "4e", 0.0128, 0.1175, 0.4663], ["C", "4e", 0.0885, 0.1601, 0.3796], ["C", "4e", 0.1594, 0.5258, 0.8386], ["C", "4e", 0.3004, 0.586, 0.7083], ["C", "4e", 0.3486, 0.0271, 0.0707], ["H", "4e", 0.0337, 0.7732, 0.0122], ["H", "4e", 0.1009, 0.1535, 0.8369], ["H", "4e", 0.2665, 0.7613, 0.6625], ["H", "4e", 0.296, 0.0793, 0.9591], ["H", "4e", 0.3535, 0.6203, 0.8239], ["H", "4e", 0.4046, 0.5973, 0.5352], ["O", "4e", 0.1625, 0.7443, 0.8769], ["O", "4e", 0.2248, 0.0787, 0.2494], ["Br", "4e", 0.4214, 0.1682, 0.6482]], "relaxed_in": "r²SCAN+rVV10", "starting_structure": "a measured one from the Crystallography Open Database"}, "ground_state": {"method": "r²SCAN+rVV10", "program": "our DFT code", "energy_above_hull_meV_per_atom": 244, "magnetic_order": "none"}, "notes_on_the_results": {"notes": ["The remaining notes are on the crystal's structure and ground state.", "Its volume ends 8% smaller than in the measured structure from which it began. The calculation leaves out thermal and zero-point expansion."]}, "run_times": {"this_property": ["Our DFT code, r²SCAN+rVV10 single point with density of states (56 atoms, 60 k-points, 350-point k-mesh for the density of states): 71 s on 16 vCPUs (AMD EPYC)."]}}